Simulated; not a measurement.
{"formula": "Cu2MnSnTe2S2", "space_group": "C2", "property": "orbital make-up of the electronic states", "method": {"name": "r²SCAN, with Löwdin's projections of the states", "program": "our DFT code", "known_error": "In our tests on 61 crystals, our DFT code and VASP agreed within 0.05 eV on a centre and 1 point on a share nine times in ten, but another choice of orbitals often changes a share by 10 to 60% of itself, and typically moves a centre by 0.1 eV, or by 0.3 for an early metal's d and 0.7 for a metal's p."}, "notes": ["Our DFT code projects the states on free atoms' orbitals, made orthogonal by Löwdin's method, and our own script averages over energy, so counts and shares are approximate.", "A shell's centre is the mean energy of the middle 80% of its filled states, over all its element's atoms, and its marks are the means around their 10% and 90% points. Its count includes its share of the bonds, so a formally empty shell has one too.", "Energies are from the valence-band top, and states are counted down to −12 eV, or −17 for Sn 5s, Sn 5p, Te 5s, Te 5p and S 3p. A shell may have gaps between its marks, so its centre is a mean and needn't be a level. Weight in a distant band can pull a mark far out, and the centre too.", "The shares of the highest filled and the lowest empty state are means over any states that are degenerate with them. Those within 0.3 eV can differ, since a flatter band nearby can outweigh that state.", "The rest of the states lies in shells that aren't named, such as most elements' outer s, or in no orbital, as between the atoms. Most metals' empty p shells aren't projected on, so their neighbours' counts and shares take in part of that weight.", "These states are calculated without spin–orbit coupling, which would split Sn 5p and Te 5p.", "The remaining notes are on the crystal's structure and ground state.", "r²SCAN can choose the wrong magnetic order, or give one to a crystal that really has none."], "caution": "The crystal's structure or ground state is in some doubt; see the notes after the results.", "values": {"filled_shells": {"Cu 3d": {"electrons_per_atom": 9.8, "centre_eV": -2.03, "lower_mark_eV": -3.7, "upper_mark_eV": -0.9}, "Mn 3d": {"electrons_per_atom": 5.3, "centre_eV": -3.41, "lower_mark_eV": -4.8, "upper_mark_eV": -1.7}, "Sn 5s": {"electrons_per_atom": 1.4, "centre_eV": -8.4, "lower_mark_eV": -13.5, "upper_mark_eV": -4.0}, "Sn 5p": {"electrons_per_atom": 2.1, "centre_eV": null, "lower_mark_eV": null, "upper_mark_eV": -1.6}, "Te 5s": {"electrons_per_atom": 1.8, "centre_eV": -11.59, "lower_mark_eV": -12.0, "upper_mark_eV": -7.6}, "Te 5p": {"electrons_per_atom": 4.6, "centre_eV": -3.03, "lower_mark_eV": -5.3, "upper_mark_eV": -0.6}, "S 3p": {"electrons_per_atom": 4.8, "centre_eV": -4.18, "lower_mark_eV": -5.9, "upper_mark_eV": -1.2}}, "shares_within_0.3_eV_of_the_valence_band_top_percent": {"Te 5p": 35, "Cu 3d": 35, "S 3p": 17, "Mn 3d": 7, "Sn 5p": 1, "the rest": 3}, "shares_within_0.3_eV_of_the_conduction_band_bottom_percent": {"Te 5p": 21, "Sn 5s": 19, "S 3p": 17, "Mn 3d": 17, "Cu 3d": 5, "Te 5s": 4, "Sn 5p": 2, "the rest": 15}, "shares_of_the_highest_filled_state_percent": {"Te 5p": 35, "Cu 3d": 33, "S 3p": 20, "Mn 3d": 7, "Sn 5p": 1, "the rest": 3}, "shares_of_the_lowest_empty_state_percent": {"Sn 5s": 22, "Te 5p": 17, "S 3p": 15, "Mn 3d": 11, "Te 5s": 7, "Cu 3d": 3, "Sn 5p": 2, "the rest": 23}}, "structure": {"cell": {"a": 12.873, "b": 5.808, "c": 5.839, "beta": 116.17}, "sites": [["Cu", "4c", 0.2499, 0, 0.3007], ["Mn", "2a", 0, 0.4508, 0], ["Sn", "2b", 0, 0.0262, 0.5], ["Te", "4c", 0.1405, 0.7433, 0.8964], ["S", "4c", 0.1335, 0.2531, 0.3818]], "relaxed_in": "r²SCAN", "starting_structure": "a calculated one from the Open Quantum Materials Database"}, "ground_state": {"method": "r²SCAN", "program": "our DFT code", "energy_above_hull_meV_per_atom": 72, "magnetic_order": "antiferromagnetic"}, "notes_on_the_results": {"notes": ["Part of Sn 5p lies far down, among the s bands, which pull its lower mark down to −12.9 eV, and can pull its centre too, which comes out at −5.36 eV, so neither is given as a value.", "The remaining notes are on the crystal's structure and ground state.", "Without a U, the gap in r²SCAN of a compound with moments on an open d shell can be several times too narrow."]}, "run_times": {"this_property": ["Our DFT code, r²SCAN single point with density of states (16 atoms, 6×6×6 k-mesh, 11×11×11 k-mesh for the density of states, spin-polarised): 6.5 min on 16 vCPUs (AMD EPYC)."]}}